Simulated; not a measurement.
{"formula": "HfCuGe", "space_group": "I4/mmm", "property": "Seebeck coefficient against doping and temperature", "of": {"carriers": "holes"}, "method": {"name": "Boltzmann equation at a constant relaxation time, on r²SCAN's bands with spin–orbit coupling", "program": "The DFT code and BoltzTraP2 26.3.1", "known_error": "In our tests on six undoped semimetals at 300 K, it had the wrong sign in four, and missed the measured coefficients by 9 to 177 μV/K. In later tests with the DFT code on ScAs and WSi₂, whose bands overlap by over 1 eV, it had the right signs, and missed their small coefficients by up to 7 μV/K. Our only test on a doped crystal whose bands overlap by over 0.1 eV in r²SCAN was Cu₃SbSe₄, which is really a semiconductor, and there it missed measured coefficients by up to 340 μV/K."}, "notes": ["Each mass is that of one parabolic band with as many holes and the same conductivity or Seebeck coefficient. Those are of the holes alone, and count the undoped crystal's own among them.", "The values without an axis are for grains of all orientations side by side.", "While one sign of carrier conducts, the coefficient depends on how the relaxation time changes with energy, and not on its length. The second set of values has scattering in proportion to the density of states, which in doped crystals missed measurements by more, nearly always falling short, and sometimes had the wrong sign. Among undoped semimetals it had the measured sign in CoSi, NbP, NbAs, TaAs and ScAs, but on r²SCAN's bands not in Fe₂VAl.", "Doping only moves the Fermi level in the static crystal's bands, which is crude at 10²¹ per cm³. Phonon drag and polarons are left out, and whether the crystal can be so doped or so heated isn't calculated."], "caution": "Some of these results are doubtful; see the notes after them.", "values": {"net_doping_per_cm3": [1e+18, 1e+19, 1e+20, 1e+21], "seebeck_coefficient_microvolt_per_K": {"300 K": [0, 0, 0, 0], "600 K": [0, 0, 0, 0], "900 K": [1, 1, 1, 2]}, "seebeck_coefficient_with_scattering_by_density_of_states_microvolt_per_K": {"300 K": [-3, -3, -4, -7], "600 K": [-8, -8, -8, -13], "900 K": [-11, -11, -12, -18]}, "seebeck_coefficient_by_axis_microvolt_per_K": {"a": {"300 K": [-1, -1, -1, -1], "600 K": [-2, -2, -2, -3], "900 K": [-3, -3, -3, -3]}, "c": {"300 K": [3, 3, 3, 3], "600 K": [7, 7, 7, 7], "900 K": [13, 13, 13, 14]}}, "conductivity_over_relaxation_time_1e18_per_ohm_m_s": {"300 K": [380, 380, 380, 380], "600 K": [380, 380, 380, 380], "900 K": [380, 380, 380, 380]}, "conductivity_over_relaxation_time_by_axis_1e18_per_ohm_m_s": {"a": {"300 K": [420, 420, 420, 410], "600 K": [420, 420, 420, 410], "900 K": [420, 420, 420, 410]}, "c": {"300 K": [300, 300, 300, 310], "600 K": [300, 300, 300, 310], "900 K": [300, 300, 300, 310]}}, "undoped_seebeck_coefficient_microvolt_per_K": {"300 K": 0, "600 K": 0, "900 K": 1}, "undoped_seebeck_coefficient_with_scattering_by_density_of_states_microvolt_per_K": {"300 K": -3, "600 K": -8, "900 K": -11}, "undoped_seebeck_coefficient_by_axis_microvolt_per_K": {"a": {"300 K": -1, "600 K": -2, "900 K": -3}, "c": {"300 K": 3, "600 K": 7, "900 K": 13}}, "undoped_conductivity_over_relaxation_time_1e18_per_ohm_m_s": {"300 K": 380, "600 K": 380, "900 K": 380}, "undoped_conductivity_over_relaxation_time_by_axis_1e18_per_ohm_m_s": {"a": {"300 K": 420, "600 K": 420, "900 K": 420}, "c": {"300 K": 300, "600 K": 300, "900 K": 300}}, "undoped_carriers_of_each_sign_per_cm3": {"300 K": 5e+21, "600 K": 5.1e+21, "900 K": 5.1e+21}, "fermi_level_below_the_valence_band_top_eV": {"300 K": [1.03, 1.03, 1.03, 1.09], "600 K": [1.02, 1.03, 1.03, 1.09], "900 K": [1.02, 1.02, 1.03, 1.08]}, "conductivity_mass_in_electron_masses": {"300 K": [0.71, 0.71, 0.71, 0.75], "600 K": [0.71, 0.71, 0.72, 0.76], "900 K": [0.72, 0.72, 0.73, 0.77]}, "seebeck_mass_in_electron_masses": {"300 K": [0.51, 0.5, 0.5, 0.5], "600 K": [0.57, 0.57, 0.57, 0.61], "900 K": [0.65, 0.65, 0.65, 0.71]}, "highest_power_factor_over_relaxation_time_1e10_W_per_m_K2_s": {"600 K": 0.00022, "900 K": 0.095}, "doping_at_that_power_factor_per_cm3": {"600 K": 1e+21, "900 K": 1e+21}, "seebeck_coefficient_at_that_power_factor_microvolt_per_K": {"600 K": 0, "900 K": 2}, "overlap_of_these_bands_eV": 2.21}, "structure": {"cell": {"a": 3.766, "c": 13.452}, "sites": [["Hf", "4e", 0, 0, 0.1692], ["Cu", "4c", 0, 0.5, 0], ["Ge", "4e", 0, 0, 0.3728]], "relaxed_in": "r²SCAN", "starting_structure": "a calculated one from the Materials Project"}, "ground_state": {"method": "r²SCAN", "program": "dft", "energy_above_hull_meV_per_atom": 0, "magnetic_order": "none"}, "notes_on_the_results": {"notes": ["The undoped crystal's own electrons and holes change the coefficient by 10 μV/K or more up to 10²¹ per cm³ at 300 K, up to 10²¹ at 600 K and up to 10²¹ at 900 K, and the second set's often at heavier doping and lower temperature too. Those values hang on the overlap, and on giving electrons and holes the same relaxation time. HSE06 gives these bands no gap.", "The bands have an overlap of 2.21 eV, against an overlap of 2.33 eV without spin–orbit coupling. A narrow gap or an overlap can change much with the method, and these results with it.", "Within 0.3 eV of their top, the valence bands have maxima at a point near k = (0.1, 0.1, 0) (4 valleys) and at Γ (one valley, 0.13 eV lower). Here k is in the reciprocal axes of the conventional cell. Valleys with a barrier of under 15 meV between them count as one.", "BoltzTraP2 interpolated the bands from 801 k-points that symmetry leaves distinct, and misses further points in and around the overlap by about 6 meV.", "If the real crystal has a gap, even HSE06 may leave it too narrow or closed, since the structure was relaxed without one, which can move the bonds that set it.", "The undoped values hang on the overlap, and the coefficient above all on the assumption that electrons and holes have the same relaxation time. At 900 K the two sets disagree even in its sign, so the bands alone don't settle it.", "The highest power factor is sought among the dopings of 10¹⁷ to 10²¹ per cm³ that give the coefficient the carriers' own sign, and leave the Fermi level within 0.5 eV of the overlap. At 600 and 900 K it is still rising at one of those limits. At 300 K there is no such doping. At 600 and 900 K its coefficient is under 100 μV/K in size, so the carriers' own conduction of heat would leave a poor thermoelectric."]}, "run_times": {"this_property": ["r²SCAN+SOC single point with band energies, 4 runs (6 atoms, 512 k-points): from 15 s (bands at 48 k-points) to 36 s (bands at 263 k-points) on 16 vCPUs (AMD EPYC), summing to 1.9 min.", "BoltzTraP2, band interpolation and Boltzmann transport (6 atoms, 12 bands, 801 irreducible k-points): 32 s on 4 vCPUs (AMD EPYC).", "BoltzTraP2, band interpolation and search for valleys (6 atoms, 12 bands, 801 irreducible k-points): 24 s on 4 vCPUs (AMD EPYC).", "Together these used 35 vCPU-minutes."]}}